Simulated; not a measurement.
{"formula": "Rh2IrGa4", "space_group": "Cmmm", "property": "orbital make-up of the electronic states", "method": {"name": "r²SCAN, with Löwdin's projections of the states", "program": "our DFT code", "known_error": "In our tests on 61 crystals, our DFT code and VASP agreed within 0.05 eV on a centre and 1 point on a share nine times in ten, but another choice of orbitals often changes a share by 10 to 60% of itself, and typically moves a centre by 0.1 eV, or by 0.3 for an early metal's d and 0.7 for a metal's p."}, "notes": ["Our DFT code projects the states on free atoms' orbitals, made orthogonal by Löwdin's method, and our own script averages over energy, so counts and shares are approximate.", "A shell's centre is the mean energy of the middle 80% of its filled states, over all its element's atoms, and its marks are the means around their 10% and 90% points. Its count includes its share of the bonds, so a formally empty shell has one too.", "Energies are from the Fermi level, and states are counted down to −12 eV, or −17 for Ga 4s and Ga 4p. A shell may have gaps between its marks, so its centre is a mean and needn't be a level. Weight in a distant band can pull a mark far out, and the centre too.", "Densities of states are of both spins, and are converged to about 5%, except beside narrow peaks and in dips. Those at the Fermi level are averaged over about 0.1 eV, so beside a steep edge they take in its tail.", "The rest of the states lies in shells that aren't named, such as most elements' outer s, or in no orbital, as between the atoms. Most metals' empty p shells aren't projected on, so their neighbours' counts and shares take in part of that weight.", "These states are calculated without spin–orbit coupling, which would split Ir 5d."], "values": {"filled_shells": {"Rh 4d": {"electrons_per_atom": 8.4, "centre_eV": -3.06, "lower_mark_eV": -5.6, "upper_mark_eV": -1.3}, "Ir 5d": {"electrons_per_atom": 8.2, "centre_eV": -2.97, "lower_mark_eV": -5.8, "upper_mark_eV": -1.2}, "Ga 4s": {"electrons_per_atom": 1.0, "centre_eV": -7.71, "lower_mark_eV": -10.1, "upper_mark_eV": -4.4}, "Ga 4p": {"electrons_per_atom": 2.0, "centre_eV": -4.39, "lower_mark_eV": -8.6, "upper_mark_eV": -1.1}}, "states_at_the_fermi_level_per_eV_per_atom": 0.38, "mean_states_per_eV_per_atom_in_ranges_from_the_fermi_level": {"−1.5 to 0 eV": 0.46, "−0.3 to 0 eV": 0.4, "0 to 0.3 eV": 0.39, "0 to 1.5 eV": 0.33}, "shares_at_the_fermi_level_percent": {"Rh 4d": 39, "Ga 4p": 35, "Ir 5d": 15, "Ga 4s": 5, "the rest": 6}, "states_at_the_fermi_level_per_eV_per_atom_of_its_element": {"Rh 4d": 0.52, "Ir 5d": 0.4, "Ga 4s": 0.032, "Ga 4p": 0.23}}, "structure": {"cell": {"a": 5.778, "b": 8.548, "c": 4.234}, "sites": [["Rh", "4i", 0, 0.2616, 0], ["Ir", "2c", 0.5, 0, 0.5], ["Ga", "4f", 0.25, 0.25, 0.5], ["Ga", "4g", 0.226, 0, 0]], "relaxed_in": "r²SCAN", "starting_structure": "a calculated one from the Alexandria database"}, "ground_state": {"method": "r²SCAN", "program": "our DFT code", "energy_above_hull_meV_per_atom": 55, "magnetic_order": "none"}, "notes_on_the_results": {"notes": ["Within 1.5 eV of the Fermi level the density of states, per eV and atom and averaged over about 0.1 eV, is highest (1.12) at the lower end of that range. Within 1.5 eV of the Fermi level it is lowest (0.22) at +1.35 eV."]}, "run_times": {"this_property": ["Our DFT code, r²SCAN single point with density of states (7 atoms, 576 k-points, 3,136-point k-mesh for the density of states): 18 s on 16 vCPUs (AMD EPYC)."]}}